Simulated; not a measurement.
{"formula": "KFeF4", "space_group": "Pnma", "property": "magnetic ground state among collinear orders", "method": {"name": "r²SCAN+U (U = 2.5 eV on Fe)", "program": "dft", "known_error": "On oxides and halides with a U in our tests, it told rightly whether a magnet has a net moment or is an antiferromagnet in 158 of 184, missed measured ordered moments by 0.3 μB on average, and gave an order to 10 of 11 that really have none. Its competing phases and elements may have used any of our builds. Put on one zero, their energies agreed within 0.13 meV per atom in nine of ten, but about one magnetic run in fifty ended in another state."}, "notes": ["The moments are spins alone, and a site's is that within a sphere whose radius is about 0.4 of its atom's shortest bond.", "A label such as F3 counts that element's sites, in the structure's order.", "A measured crystal that otherwise matches it is reported with a distortion to a lower symmetry, which the calculated one lacks.", "In our tests on five chlorides and bromides, the gap in r²SCAN with a U was up to 1.5 eV too narrow. We have tested no fluoride, whose gap may be several eV too narrow."], "caution": "Some of these results are doubtful; see the notes after them.", "structure": {"cell": {"a": 12.21, "b": 7.607, "c": 7.793}, "sites": [["K", "4c", 0.0138, 0.25, 0.1241], ["K", "4c", 0.0276, 0.25, 0.6253], ["Fe", "8d", 0.248, 0.5008, 0.3745], ["F", "4c", 0.2829, 0.25, 0.3379], ["F", "4c", 0.2887, 0.25, 0.9112], ["F", "8d", 0.0966, 0.0468, 0.3657], ["F", "8d", 0.101, 0.0496, 0.884], ["F", "8d", 0.2463, 0.0408, 0.6244]], "relaxed_in": "r²SCAN+U (U = 2.5 eV on Fe)", "starting_structure": "a calculated one from the Materials Project"}, "values": {"magnetic_order": "antiferromagnetic", "kind_of_order_is_decided_in_this_method": true, "net_moment_μB_per_formula_unit": 0.0, "site_moments_μB": {"Fe": [4.03, -4.03], "F3": [0.11, -0.11], "F4": [0.11, -0.11]}, "list_of_orders": [{"order": "the ground state's order (spins opposed in all of the Fe–Fe pairs at 3.78 Å, all at 3.81 Å, all at 3.89 Å and all at 6.36 Å)", "energy_meV_per_magnetic_atom": -84}, {"order": "spins opposed in all of the Fe–Fe pairs at 3.78 Å, all at 3.81 Å, all at 3.89 Å and none at 6.36 Å", "energy_meV_per_magnetic_atom": -84}, {"order": "spins opposed in half of the Fe–Fe pairs at 3.78 Å, half at 3.81 Å, all at 3.89 Å and half at 6.36 Å", "energy_meV_per_magnetic_atom": -66}, {"order": "spins opposed in 3/4 of the Fe–Fe pairs at 3.78 Å, 3/4 at 3.81 Å, 3/4 at 3.89 Å and 3/4 at 6.36 Å", "energy_meV_per_magnetic_atom": -63}, {"order": "parallel spins", "energy_meV_per_magnetic_atom": 0}]}, "measured": ["The measured magnetic order is antiferromagnetic, by neutron diffraction, on a single crystal, at low temperature, for the crystal whose published structure has space group Pmn2_1 (Heger and Geller, Physica Status Solidi (b), 1972).", "A real order can be non-collinear, or repeat over a longer distance than any of the few arrangements that are calculated."], "ground_state": {"method": "r²SCAN+U", "program": "dft", "energy_above_hull_meV_per_atom": 0}, "notes_on_the_results": {"notes": ["By their coarse meshes of k-points, the list's energies can be several meV off.", "Spins are opposed in all of the Fe–Fe pairs at 3.79 Å and in all at 3.82 Å. The spins form (011) layers 1.4 Å apart, two up and two down. The pairs that F bridges at over 140° are Fe–F–Fe at 3.79 to 3.90 Å (149 to 162°), all opposed.", "This is the lowest state found from 36 collinear starts. The list's distances and energies, per Fe, are from rougher runs with fewer k-points, on the structure relaxed from parallel spins. With the two compared states relaxed and with the full k-points, this state lies 87 meV per Fe below parallel spins. The list leaves out further states, from −63 up."]}}